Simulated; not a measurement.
{"formula": "NaAsSe2", "space_group": "Pbca", "property": "relaxed structure and ground state", "method": {"name": "PBE", "program": "VASP 6.6.1", "in_general": "The crystal is relaxed with density functional theory in VASP, a plane-wave PAW code, using PBE, a GGA functional, with spin. DFT starts from a learned potential's guess (PET-MAD or PET-OMat) where that lies near the starting structure, and from the starting structure too where the guess goes far. A few collinear magnetic orders are tried wherever a moment survives, and the relaxation keeps the starting symmetry unless such an order lowers it. All this is at 0 K, for perfectly ordered crystals, without zero-point energy, spin–orbit coupling, a Hubbard U or long-range dispersion forces. VASP gives the energies, forces and stresses, and our own optimiser moves the atoms and the cell, with the stress corrected for the finite cutoff."}, "values": {"volume_Å3_per_atom": 28.03, "density_g_per_cm3": 3.79, "formation_energy_eV_per_atom": -0.554, "band_gap_eV": 1.19, "least_direct_gap_eV": 1.21, "magnetic_order": "none"}, "structure": {"cell": {"a": 5.913, "b": 25.015, "c": 12.126}, "sites": [["Na", "8c", 0.2246, 0.2531, 0.1257], ["Na", "8c", 0.2394, 0.4966, 0.626], ["As", "8c", 0.2131, 0.6061, 0.8536], ["As", "8c", 0.2512, 0.1443, 0.3535], ["Se", "8c", 0.1698, 0.1277, 0.1544], ["Se", "8c", 0.2255, 0.2374, 0.3742], ["Se", "8c", 0.2055, 0.1225, 0.6543], ["Se", "8c", 0.2398, 0.5131, 0.8745]], "relaxed_in": "PBE", "starting_structure": "a measured one from the Crystallography Open Database", "before_relaxation": {"space_group": "Pbca", "cell": {"a": 5.83, "b": 24.27, "c": 11.82}, "sites": [["Na", "8c", 0.199, 0.2481, 0.1247], ["Na", "8c", 0.2401, 0.5007, 0.6266], ["As", "8c", 0.2122, 0.6122, 0.8565], ["As", "8c", 0.2252, 0.1385, 0.3559], ["Se", "8c", 0.1426, 0.1219, 0.1553], ["Se", "8c", 0.2031, 0.2331, 0.3734], ["Se", "8c", 0.2068, 0.1284, 0.6553], ["Se", "8c", 0.2405, 0.5182, 0.8761]]}}, "measured": ["Measured at an unlisted temperature: a = 5.830 Å, b = 24.270 Å and c = 11.820 Å (Eisenmann and Schäfer, Zeitschrift für anorganische und allgemeine Chemie 456, 87, 1979; COD 1527333). The relaxed volume is 7.2% larger. In the measured cell, the relaxed fractional coordinates put every atom within 0.22 Å of its measured place."], "notes_on_the_results": {"notes": ["Relaxed NaAsSe₂: space group Pbca, 64 atoms in the primitive cell, 28.03 Å³ per atom, 3.79 g/cm³", "Neighbours: Na1 and Na2 have 6 Se at 2.98 to 3.19 Å [NaSe₆ octahedron, angles 76 to 105°]. As1 and As2 have 3 Se at 2.35 to 2.51 Å [AsSe₃ trigonal pyramid]. Se1 and Se3 have 2 As at 2.50 to 2.51 Å (102° apart) and 2 Na at 3.13 to 3.19 Å. Se2 and Se4 have 1 As at 2.35 Å and 4 Na at 2.98 to 3.06 Å.", "Formation energy: −0.554 eV per atom, from bcc Na (space group Im-3m), grey As (space group R-3m) and trigonal Se (space group P3_121).", "Magnetism: no moments survive from a start with parallel spins.", "Band gap (PBE): 1.19 eV, indirect, from a point near k = (0.33, 0, 0) to Γ. The least direct gap is 1.21 eV, at Γ. Here k is in the reciprocal axes of the conventional cell."]}, "run_times": {"this_calculation": ["The learned potential PET-MAD, first guess at the structure, which DFT may not use (64 atoms): 12 s on 4 vCPUs (Intel Xeon).", "VASP, PBE single point, 2 runs (64 atoms): 9.4 min (6 k-points, spin-polarised, light settings) and 10 min (12 k-points) on 32 vCPUs.", "The learned potential PET-OMat, finite-difference Hessian to precondition DFT's relaxation, 2 runs (64 atoms): 14 to 17 s each on 4 vCPUs.", "VASP, PBE relaxation, 2 runs (64 atoms): 25 min (6 k-points, 5 steps) and 29 min (12 k-points, 3 steps) on 32 vCPUs.", "VASP, PBE single point with band energies (64 atoms, 8 k-points, bands at 110 k-points): 1.8 h on 32 vCPUs (AMD EPYC).", "Together these used 98 vCPU-hours."]}}